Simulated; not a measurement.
{"formula": "Mo2C", "space_group": "Pbcn", "property": "a calculation that gave no result", "of": {"calculation": "a search for hops corrected by DFT", "settings": {"ion": "Mo", "by": "interstitial", "directions": 1}}, "method": {"name": "a search for hops corrected by DFT, for the crystal as relaxed in r²SCAN", "program": "UPET 0.3.1, and the DFT code"}, "structure": {"cell": {"a": 4.721, "b": 6.053, "c": 5.211}, "sites": [["Mo", "8d", 0.2456, 0.1223, 0.0797], ["C", "4c", 0, 0.3778, 0.25]], "relaxed_in": "r²SCAN", "starting_structure": "a calculated one from the Materials Project"}, "ground_state": {"method": "r²SCAN", "program": "dft", "energy_above_hull_meV_per_atom": 0, "magnetic_order": "none"}, "notes_on_the_results": {"notes": ["No barrier is given for interstitial Mo, since one candidate hop's saddle wasn't reached or wasn't sought, and the learned potential's rough energy halfway along it leaves open that this hop gives a lower path. The search ran in the learned potential PET-MAD, in a supercell of 48 atoms that repeats every 9.3 Å, with the crystal's lattice held. The interstitial is neutral, since the crystal is a metal. As the potential relaxes it in this supercell, without DFT, the interstitial can rest in several forms. Form A is at (0.01, 0.22, 0.68), with 4 C at 2.25 to 2.37 Å and 5 Mo at 2.33 to 2.63 Å. Form B, which is 0.29 eV higher, is a pair of Mo atoms 2.31 Å apart that share one Mo site. In r²SCAN, form A is the lowest, and form B is 0.56 eV higher. Energies are counted from the interstitial's lowest form, and the potential's values, in the same supercell, are in brackets. Those, and the lengths of the hops, come from structures that the potential relaxed and DFT didn't. The interstitial's hops calculated in r²SCAN are one from form A to form B, of 1.35 Å, with its saddle at 0.57 eV (0.40); one from form A to form B, in which 2 atoms move together, by 1.34 and 0.98 Å, at 0.80 eV (0.47); one from form A to form A, in which 2 atoms move together, by 1.92 and 1.56 Å, at 0.84 eV (0.60); one from form A to form A, in which 2 atoms move together, by 2.02 and 1.92 Å, at 0.84 eV (0.59). The potential's own energies, on structures that it relaxed and DFT didn't, give 0.47 eV in this supercell. Taken as they stand, DFT's give a path along b at 0.80 eV. That figure fails a check, so it may be far off, and doesn't count as a value. In the supercell the potential has 0.47 eV for the saddle that limits its own easiest path, and on the same structures, with no atom moved, a second potential, PET-OMat, has 0.70 eV."]}, "run_times": {"this_calculation": ["The learned potential PET-MAD, relaxations and nudged elastic bands for an interstitial's hops (49 atoms, at least 11 paths, minima and saddles relaxed again with 289 atoms): 11 min on 16 vCPUs (Intel Xeon).", "The learned potential PET-MAD, finite-difference Hessian to precondition DFT's steps, 6 runs (49 atoms): 32 to 52 s each on 4 vCPUs (AMD EPYC), summing to 4.0 min.", "r²SCAN single point, 20 runs (49 atoms, 96 k-points): 63 s to 1.7 min each on 16 vCPUs (AMD EPYC), summing to 27 min.", "Together these used 10 vCPU-hours."]}}